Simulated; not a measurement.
{"material": "amorphous SiO₂/largely crystalline HfO₂ with an oxide layer of 50% Ce and 50% Gd", "family": "dipole layers between amorphous silica and largely crystalline hafnia", "design": {"dopant": "Ce", "codopant": "Gd", "share": 50}, "added_cations_1e14_per_cm2": {"Ce": 3.63, "Gd": 3.63}, "method": "Learned potentials made this structure. NEP89 quenched the two films, and PET-MAD relaxed them, and then, with every mass set to 25 u, melted the middle of the stack at 5000 K, held it at 3200 K for 4.5 ps, cooled it to 1400 K in 9 ps and then to 100 K, and relaxed it. r²SCAN in VASP at 420 eV (PAW, Γ point, dipole correction) then relaxed it for up to 12 steps, towards 0.12 eV/Å. Atoms tagged 0 stayed where the potentials put them, and those tagged 2 moved as one body. A threshold shift is the vacuum step of a blank, which is the same stack with a layer of HfO₂, less this stack's. The learned potential is poor for open 4f shells, so it melted Y in place of Gd, and only the DFT relaxation tells the two apart. There Gd is trivalent, with its 4f electrons held in the core, so their levels are left out of the gap. Our DFT code has no PAW file of Eu, Gd or Yb with 4f in the core, so VASP calculated these cells. The undoped ones are our DFT code's.", "check_against_measurements": "This method missed its check: for six elements, differences between mean shifts were 0.32 V off, where 0.25 was allowed and predicting no change gives 0.44. That supports a large change's direction, and not its size. The other quantities are unchecked. No measured shift was compared for Ce. Measured with Gd alone, in other stacks: about −0.35 V from a cap of unknown dose, though +0.11 V without the gate's silicon overlayer (Caraveo-Frescas et al., Applied Physics Letters, 2012).", "limits": "There is no silicon channel, gate metal or fixed charge, and the layer was put at the interface by hand. The potentials have no explicit long-range electrostatics. PET-MAD's energies favour large dipoles more than r²SCAN's do, so it probably exaggerates differences between layers. The slab's free faces can set its gap. The melt's height is fixed by an assumed volume for each oxide, which the added thickness mostly repeats.", "note": "This is one small glass. Its step scatters from glass to glass by 0.6 to 1.2 V, depending on the layer, so only the mean of many is a prediction. A state's shares are of its weight inside VASP's PAW spheres, and another division would give other shares.", "zero_of_the_shifts": "The blank only adds HfO₂ to HfO₂, which should shift nothing, yet its vacuum step lies 0.26 ± 0.05 V from that of the stack with no layer, for an unknown cause. So the zero of these shifts is unsure by about that much, and those from the blank were mostly more negative than the measured ones.", "threshold_shift_of_all_cells_V": {"mean": -0.372, "standard_error": 0.061, "cells": 125, "mean_from_the_stack_with_no_layer": -0.116}, "r2SCAN": {"vacuum_step_hafnia_less_silica_eV": -0.831, "slab_gap_eV": 1.215, "highest_filled_state_shares": {"O": 0.92, "Si": 0.0, "Hf": 0.06, "Ce": 0.01, "Gd": 0.0}, "lowest_empty_state_shares": {"O": 0.01, "Si": 0.0, "Hf": 0.0, "Ce": 0.99, "Gd": 0.0}, "threshold_shift_V": 0.063, "largest_force_left_eV_per_angstrom": 1.297, "dopants": {"Ce": {"effective_coordination_number": 5.38, "oxygen_bond_angstrom": 2.246, "share_of_its_oxygens_on_Si": 0.61, "share_of_its_oxygens_on_Hf": 0.35}, "Gd": {"effective_coordination_number": 5.1, "oxygen_bond_angstrom": 2.255, "share_of_its_oxygens_on_Si": 0.65, "share_of_its_oxygens_on_Hf": 0.35}}, "Si_O_Si_bridges": 38, "oxygens_on_one_Si": 19, "O_O_bonds": 0}, "structure_from_the_learned_potentials": {"cell_angstrom": [10.5, 10.5, 29.0], "elements": "O Si Si O O Si Si O O Si O O O O O O Si Si O O O O O Si O O O O O Si O O Si Si Si O O O O O Si O Si O O Si O Si O O O O O O Si Si Si O Si O Si O O O O O Si Si Si O O O O O Hf O O O O O Hf O Hf O Hf O O O O Hf O O O O O Hf O Hf Hf O Hf O O Hf Hf O O O O Hf O O Hf O O Hf Hf O Hf Hf O Hf Hf O O O Hf O O O O Hf O Hf O O Hf Hf O O O O O O O O Ce O O O Gd Gd O O O Ce O O Ce O O Gd Gd O Ce O", "tags": "1000100101101101111100110000111110100111001011001001100111001011001001112222122121212212112222211222212112121122122112121111112121122112221111111111111111111111111111", "positions_angstrom": [[6.662, 5.212, 11.462], [0.858, 0.258, 6.388], [0.683, 7.931, 6.04], [0.767, 7.976, 7.67], [6.611, 6.614, 13.85], [5.648, 7.048, 6.295], [1.409, 3.101, 6.453], [8.529, 8.51, 15.059], [6.904, 7.275, 5.242], [5.786, 4.401, 10.284], [2.006, 9.068, 9.872], [8.52, 2.298, 7.916], [7.01, 1.517, 9.957], [6.666, 9.935, 11.976], [2.857, 6.079, 7.76], [4.108, 2.385, 8.711], [2.068, 9.082, 13.781], [8.832, 1.68, 13.752], [9.649, 9.282, 12.524], [3.034, 6.886, 10.396], [10.346, 3.455, 6.195], [1.143, 9.414, 5.506], [9.89, 1.805, 12.597], [9.637, 9.304, 14.166], [4.306, 6.373, 5.639], [8.108, 4.556, 6.694], [7.948, 8.412, 7.327], [8.141, 2.042, 5.442], [8.118, 7.981, 10.937], [8.004, 2.609, 9.409], [2.326, 3.797, 12.868], [2.363, 1.825, 10.445], [6.038, 0.39, 13.167], [8.178, 8.204, 5.706], [6.652, 8.725, 10.907], [1.36, 10.481, 7.911], [1.685, 6.778, 5.512], [2.518, 4.433, 9.859], [6.429, 9.306, 9.371], [8.615, 9.84, 17.896], [8.206, 0.493, 5.996], [6.148, 6.028, 7.443], [9.845, 4.312, 14.493], [6.993, 0.261, 7.091], [0.632, 8.737, 14.537], [3.046, 8.469, 10.905], [1.627, 2.932, 8.04], [8.802, 3.104, 6.519], [10.066, 9.286, 9.743], [5.395, 8.51, 7.024], [6.852, 3.969, 8.945], [8.805, 3.066, 14.636], [8.439, 7.024, 17.96], [9.749, 0.4, 6.51], [2.838, 5.842, 6.166], [2.668, 2.862, 9.254], [9.688, 8.447, 11.105], [5.697, 7.54, 11.44], [6.639, 9.308, 7.759], [1.596, 1.596, 5.82], [5.826, 6.302, 12.48], [2.412, 4.269, 5.88], [4.248, 9.488, 10.82], [8.997, 3.396, 10.345], [9.667, 7.594, 5.517], [8.064, 9.692, 5.001], [3.302, 5.736, 9.284], [0.899, 9.18, 8.761], [7.376, 5.182, 8.011], [8.369, 5.929, 8.989], [9.288, 0.354, 14.689], [0.002, 7.056, 11.243], [4.618, 6.522, 22.187], [4.288, 8.272, 23.998], [3.139, 10.022, 23.572], [7.096, 4.772, 23.952], [5.497, 3.25, 18.591], [9.541, 8.275, 23.996], [7.139, 10.026, 21.993], [0.737, 6.808, 18.245], [0.475, 1.272, 22.466], [3.191, 1.118, 20.107], [5.732, 4.772, 22.474], [0.496, 3.108, 18.29], [3.142, 3.022, 23.57], [1.844, 4.778, 23.948], [0.539, 1.647, 20.406], [7.145, 6.516, 21.991], [2.86, 4.47, 16.587], [7.466, 10.226, 19.912], [4.615, 3.022, 22.179], [4.614, 10.025, 22.188], [9.866, 6.526, 22.183], [1.843, 1.272, 23.938], [9.54, 4.778, 23.999], [2.216, 9.847, 19.767], [0.752, 8.244, 20.381], [8.395, 6.523, 23.576], [5.73, 1.274, 22.477], [9.538, 1.268, 23.994], [8.393, 3.023, 23.581], [5.889, 8.207, 16.531], [1.89, 3.026, 21.986], [2.06, 2.913, 19.849], [4.857, 1.384, 18.736], [7.145, 3.023, 21.994], [0.685, 4.655, 20.399], [9.866, 3.026, 22.19], [8.42, 1.487, 19.64], [1.766, 2.79, 16.672], [9.86, 10.022, 22.177], [7.099, 8.272, 23.944], [9.99, 8.448, 18.672], [1.89, 10.02, 21.985], [1.894, 6.522, 21.986], [9.478, 3.088, 19.857], [7.541, 6.608, 19.81], [4.284, 1.277, 23.998], [4.893, 8.156, 18.483], [3.142, 6.521, 23.574], [5.627, 10.143, 14.553], [3.907, 0.005, 15.938], [4.543, 4.811, 17.875], [3.632, 9.934, 17.901], [3.134, 4.841, 19.503], [3.235, 8.835, 14.904], [0.481, 4.776, 22.471], [10.113, 4.853, 12.995], [1.846, 8.274, 23.943], [2.052, 0.057, 13.247], [0.841, 9.899, 18.41], [8.393, 10.022, 23.574], [7.096, 1.277, 23.953], [1.908, 6.421, 19.856], [8.612, 8.409, 20.145], [4.286, 4.768, 23.993], [0.479, 8.276, 22.468], [5.728, 8.274, 22.474], [3.09, 2.441, 18.121], [5.902, 1.042, 20.412], [6.116, 10.014, 18.433], [5.72, 5.335, 16.213], [2.472, 1.263, 15.661], [3.651, 6.84, 17.348], [4.768, 1.136, 12.548], [2.2, 6.402, 14.5], [7.219, 10.164, 16.388], [2.431, 8.178, 12.423], [5.095, 3.226, 11.024], [4.344, 5.897, 12.943], [8.964, 5.451, 11.004], [1.221, 5.938, 16.29], [3.245, 8.057, 19.767], [6.028, 8.264, 20.289], [4.868, 5.444, 9.497], [7.521, 6.539, 16.002], [9.466, 5.576, 15.472], [0.694, 3.834, 15.283], [2.002, 5.651, 12.51], [5.805, 6.22, 18.824], [7.259, 1.406, 13.511], [1.499, 1.868, 12.408], [4.33, 6.79, 15.15], [8.364, 4.77, 19.878], [4.863, 1.136, 10.384], [5.409, 1.114, 16.676]]}, "structure_after_r2SCAN": {"cell_angstrom": [10.5, 10.5, 29.0], "elements": "O Si Si O O Si Si O O Si O O O O O O Si Si O O O O O Si O O O O O Si O O Si Si Si O O O O O Si O Si O O Si O Si O O O O O O Si Si Si O Si O Si O O O O O Si Si Si O O O O O Hf O O O O O Hf O Hf O Hf O O O O Hf O O O O O Hf O Hf Hf O Hf O O Hf Hf O O O O Hf O O Hf O O Hf Hf O Hf Hf O Hf Hf O O O Hf O O O O Hf O Hf O O Hf Hf O O O O O O O O Ce O O O Gd Gd O O O Ce O O Ce O O Gd Gd O Ce O", "tags": "1000100101101101111100110000111110100111001011001001100111001011001001112222122121212212112222211222212112121122122112121111112121122112221111111111111111111111111111", "positions_angstrom": [[6.648, 5.205, 11.43], [0.858, 0.258, 6.388], [0.683, 7.931, 6.04], [0.767, 7.976, 7.67], [7.08, 6.608, 13.626], [5.648, 7.048, 6.295], [1.409, 3.101, 6.453], [8.781, 8.579, 14.79], [6.904, 7.275, 5.242], [5.778, 4.401, 10.268], [1.901, 9.078, 9.985], [8.52, 2.298, 7.916], [7.096, 1.491, 9.973], [6.826, 9.915, 11.834], [2.857, 6.079, 7.76], [4.144, 2.458, 8.619], [2.344, 9.108, 13.833], [9.13, 1.65, 13.455], [9.933, 9.267, 12.359], [3.075, 6.928, 10.375], [10.346, 3.455, 6.195], [1.143, 9.414, 5.506], [10.256, 1.788, 12.37], [9.948, 9.33, 13.97], [4.306, 6.373, 5.639], [8.108, 4.556, 6.694], [7.948, 8.412, 7.327], [8.141, 2.042, 5.442], [8.208, 7.911, 10.932], [8.017, 2.634, 9.403], [2.714, 3.92, 12.914], [2.483, 1.86, 10.428], [6.274, 0.415, 12.981], [8.178, 8.204, 5.706], [6.758, 8.668, 10.847], [1.36, 10.481, 7.911], [1.685, 6.778, 5.512], [2.54, 4.453, 9.842], [6.474, 9.268, 9.351], [9.404, 10.064, 17.467], [8.206, 0.493, 5.996], [6.148, 6.028, 7.443], [10.1, 4.18, 14.322], [6.993, 0.261, 7.091], [0.875, 8.808, 14.523], [3.091, 8.505, 10.881], [1.627, 2.932, 8.04], [8.802, 3.104, 6.519], [10.004, 9.258, 9.624], [5.395, 8.51, 7.024], [6.852, 3.969, 8.945], [9.045, 2.967, 14.419], [9.685, 7.184, 17.44], [9.749, 0.4, 6.51], [2.838, 5.842, 6.166], [2.714, 2.895, 9.216], [9.783, 8.394, 10.987], [5.735, 7.56, 11.406], [6.639, 9.308, 7.759], [1.596, 1.596, 5.82], [5.966, 6.353, 12.49], [2.412, 4.269, 5.88], [4.248, 9.554, 10.676], [9.017, 3.402, 10.339], [9.667, 7.594, 5.517], [8.064, 9.692, 5.001], [3.32, 5.764, 9.275], [0.899, 9.18, 8.761], [7.376, 5.182, 8.011], [8.383, 5.927, 8.976], [9.622, 0.385, 14.44], [0.103, 7.008, 11.128], [5.758, 6.861, 21.758], [5.428, 8.61, 23.569], [4.28, 10.36, 23.144], [8.237, 5.111, 23.523], [6.608, 3.562, 18.308], [10.681, 8.613, 23.567], [8.28, 10.364, 21.564], [1.869, 7.289, 17.838], [1.616, 1.611, 22.037], [4.213, 1.559, 19.616], [6.873, 5.11, 22.045], [1.408, 3.491, 17.93], [4.283, 3.36, 23.141], [2.985, 5.116, 23.52], [1.642, 1.949, 19.996], [8.286, 6.855, 21.562], [3.306, 5.047, 16.331], [8.488, 10.526, 19.48], [5.756, 3.361, 21.75], [5.754, 10.363, 21.759], [11.007, 6.864, 21.754], [2.984, 1.611, 23.51], [10.68, 5.116, 23.57], [3.152, 10.305, 19.386], [1.814, 8.634, 19.931], [9.536, 6.861, 23.147], [6.871, 1.613, 22.048], [10.678, 1.606, 23.565], [9.534, 3.362, 23.152], [6.502, 8.465, 16.368], [3.03, 3.365, 21.557], [3.06, 3.362, 19.487], [5.841, 1.756, 18.38], [8.286, 3.361, 21.565], [1.721, 4.953, 19.979], [11.006, 3.365, 21.761], [9.528, 1.74, 19.266], [2.574, 3.217, 16.315], [11.0, 10.361, 21.748], [8.239, 8.61, 23.515], [11.029, 8.85, 18.219], [3.03, 10.358, 21.556], [3.035, 6.86, 21.557], [10.493, 3.385, 19.569], [8.702, 6.913, 19.338], [5.425, 1.615, 23.569], [5.842, 8.484, 18.351], [4.282, 6.86, 23.145], [5.967, 10.147, 14.375], [4.456, 0.165, 15.715], [5.377, 4.946, 17.748], [4.459, 10.131, 17.666], [4.224, 5.116, 19.455], [3.501, 8.908, 14.977], [1.621, 5.115, 22.042], [10.419, 4.697, 12.826], [2.987, 8.613, 23.514], [2.37, 0.097, 13.341], [1.751, 10.378, 18.012], [9.534, 10.36, 23.146], [8.237, 1.615, 23.524], [3.141, 6.927, 19.361], [9.681, 8.72, 19.683], [5.427, 5.106, 23.564], [1.62, 8.614, 22.039], [6.869, 8.612, 22.045], [4.149, 3.106, 17.689], [6.985, 1.395, 19.995], [6.966, 10.374, 18.129], [6.03, 5.509, 15.927], [3.198, 1.584, 15.449], [4.504, 6.98, 17.786], [4.959, 1.141, 12.457], [2.015, 6.533, 14.537], [7.808, 10.376, 16.065], [2.628, 8.215, 12.451], [5.054, 3.24, 10.997], [4.502, 6.066, 13.113], [8.974, 5.448, 11.019], [0.904, 5.899, 16.359], [4.315, 8.6, 19.699], [7.156, 8.538, 19.897], [4.881, 5.462, 9.484], [7.806, 6.725, 15.794], [9.52, 5.421, 15.202], [0.945, 3.758, 15.168], [2.073, 5.734, 12.533], [7.019, 6.524, 18.267], [7.565, 1.366, 13.235], [1.9, 1.94, 12.51], [4.201, 6.723, 15.248], [9.464, 5.076, 19.418], [4.948, 1.165, 10.259], [6.049, 1.32, 16.325]]}, "run_times": ["melt and quench of 2 cells with the learned potential PET-MAD, 64 runs (166 atoms): 2,301 to 6,951 s each on 4 vCPUs (AMD EPYC, Intel Xeon).", "r²SCAN relaxation in VASP, 128 runs (166 atoms): 1,410 to 22,341 s each on 16 vCPUs (AMD EPYC, Intel Xeon).", "HSE06 single point in VASP, 4 runs (166 atoms): 1,555 to 2,785 s each on 16 vCPUs (AMD EPYC, Intel Xeon)."]}